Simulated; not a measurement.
{"material": "amorphous SiO₂/largely crystalline HfO₂ with an oxide layer of 75% Y and 25% Rb", "family": "dipole layers between amorphous silica and largely crystalline hafnia", "design": {"dopant": "Y", "codopant": "Rb", "share": 25}, "added_cations_1e14_per_cm2": {"Rb": 1.81, "Y": 5.44}, "method": "Learned potentials made this structure. NEP89 quenched the two films, and PET-MAD relaxed them, and then, with every mass set to 25 u, melted the middle of the stack at 5000 K, held it at 3200 K for 4.5 ps, cooled it to 1400 K in 9 ps and then to 100 K, and relaxed it. r²SCAN at 500 eV (PAW, Γ point, dipole correction) then relaxed it for up to 12 steps, towards 0.12 eV/Å. Atoms tagged 0 stayed where the potentials put them, and those tagged 2 moved as one body. The undoped stacks' and crystalline oxides' values were calculated beforehand in the DFT code, with the same PAW files. A threshold shift is the vacuum step of a blank, which is the same stack with a layer of HfO₂, less this stack's.", "check_against_measurements": "This method missed its check: for six elements, differences between mean shifts were 0.32 V off, where 0.25 was allowed and predicting no change gives 0.44. That supports a large change's direction, and not its size. The other quantities are unchecked. No measured shift was compared for Rb. Measured with Y alone, in other stacks: −0.14 V for 0.1 nm of its oxide, and −0.22 V for 0.7 nm (Zheng et al., IEEE Transactions on Electron Devices, 2022).", "limits": "There is no silicon channel, gate metal or fixed charge, and the layer was put at the interface by hand. The potentials have no explicit long-range electrostatics. PET-MAD's energies favour large dipoles more than r²SCAN's do, so it probably exaggerates differences between layers. The slab's free faces can set its gap. The melt's height is fixed by an assumed volume for each oxide, which the added thickness mostly repeats.", "note": "This is one small glass. Its step scatters from glass to glass by 0.6 to 1.2 V, depending on the layer, so only the mean of many is a prediction. A state's shares are as the DFT code divides it among the atoms, and another division would give other shares.", "zero_of_the_shifts": "The blank only adds HfO₂ to HfO₂, which should shift nothing, yet its vacuum step lies 0.26 ± 0.05 V from that of the stack with no layer, for an unknown cause. So the zero of these shifts is unsure by about that much, and those from the blank were mostly more negative than the measured ones.", "threshold_shift_of_all_cells_V": {"mean": -1.014, "standard_error": 0.09, "cells": 125, "mean_from_the_stack_with_no_layer": -0.749}, "r2SCAN": {"vacuum_step_hafnia_less_silica_eV": -1.358, "slab_gap_eV": 3.45, "highest_filled_state_shares": {"O": 0.95, "Si": 0.04, "Hf": 0.0, "Y": 0.01, "Rb": 0.0}, "lowest_empty_state_shares": {"O": 0.39, "Si": 0.0, "Hf": 0.61, "Y": 0.0, "Rb": 0.0}, "threshold_shift_V": 0.255, "largest_force_left_eV_per_angstrom": 0.051, "dopants": {"Rb": {"effective_coordination_number": 6.21, "oxygen_bond_angstrom": 2.903, "share_of_its_oxygens_on_Si": 0.46, "share_of_its_oxygens_on_Hf": 0.54}, "Y": {"effective_coordination_number": 5.48, "oxygen_bond_angstrom": 2.271, "share_of_its_oxygens_on_Si": 0.38, "share_of_its_oxygens_on_Hf": 0.58}}, "Si_O_Si_bridges": 43, "oxygens_on_one_Si": 9, "O_O_bonds": 0}, "structure_from_the_learned_potentials": {"cell_angstrom": [10.5, 10.5, 29.0], "elements": "O Si O Si O O Si Si O Si O Si O O O O Si O O O O Si Si O O O Si O O O O O Si O O O O Si O O O O Si O O Si Si Si O O O Si O O Si O O O O O O Si Si O O O O O Si Si Si Si O O O O O Hf O Hf O Hf O O O O Hf O O O Hf O O O Hf Hf O O O O O Hf O O O Hf O O O O O Hf Hf Hf Hf Hf Hf O O Hf O O O O Hf Hf O Hf O O Hf O Hf O O O O Hf Hf Hf O O O O Y O O Rb Y Y O O Y Rb Y Y O O O O O O", "tags": "110001111000001110101000011001101010100010010100000011001001111111111100121211121111221212211211111221221222122112122122212212122222111122121211111111111111111111", "positions_angstrom": [[3.08, 2.359, 11.972], [6.81, 1.043, 10.675], [5.775, 4.204, 5.41], [0.482, 7.724, 6.054], [7.397, 4.171, 7.42], [3.026, 3.774, 9.812], [3.192, 8.756, 12.327], [0.815, 7.468, 13.404], [6.952, 2.508, 9.582], [7.151, 4.893, 5.973], [1.87, 5.605, 8.289], [2.647, 4.184, 8.299], [4.549, 8.046, 6.311], [10.038, 4.964, 7.285], [6.946, 3.68, 11.994], [7.203, 5.151, 9.758], [6.391, 6.515, 9.67], [0.224, 9.252, 5.509], [7.459, 7.734, 9.664], [6.677, 8.81, 7.424], [5.315, 1.38, 11.154], [1.114, 0.074, 5.962], [10.056, 5.0, 5.654], [2.691, 8.866, 8.214], [0.391, 0.531, 7.33], [1.248, 4.286, 11.631], [2.789, 3.883, 11.409], [0.072, 7.45, 7.629], [1.223, 1.496, 5.18], [10.294, 5.819, 9.832], [1.876, 8.743, 13.254], [8.544, 4.627, 5.149], [2.472, 9.512, 9.679], [0.797, 4.043, 5.173], [10.439, 0.88, 12.286], [3.434, 2.932, 5.465], [6.852, 10.32, 9.622], [5.918, 7.465, 6.942], [4.088, 4.281, 7.564], [10.306, 6.548, 5.171], [4.125, 7.577, 12.925], [8.363, 1.619, 7.515], [0.286, 5.98, 8.31], [9.128, 3.436, 10.553], [2.669, 10.062, 6.015], [7.621, 3.858, 10.564], [9.507, 0.617, 8.137], [7.537, 9.067, 8.77], [5.611, 6.534, 8.235], [2.092, 7.518, 6.002], [8.942, 9.605, 8.242], [4.738, 3.371, 6.367], [7.742, 1.067, 11.958], [9.74, 1.037, 9.68], [7.131, 2.637, 7.905], [1.788, 3.089, 7.427], [0.831, 6.887, 11.893], [5.706, 2.26, 7.138], [6.842, 6.506, 6.005], [9.481, 5.12, 12.486], [3.117, 8.466, 10.741], [10.215, 0.011, 10.878], [4.869, 6.205, 12.428], [5.444, 6.58, 10.964], [3.846, 4.886, 12.197], [5.829, 5.835, 13.663], [3.705, 10.315, 12.486], [3.218, 0.456, 9.937], [3.78, 1.006, 11.359], [0.103, 5.509, 11.427], [1.808, 2.898, 5.789], [3.081, 8.616, 6.649], [5.21, 7.896, 19.666], [1.995, 8.997, 23.847], [9.014, 5.76, 19.935], [5.495, 8.995, 23.843], [5.653, 1.719, 15.175], [0.418, 6.769, 19.725], [8.97, 0.302, 20.099], [3.746, 2.598, 23.409], [7.486, 2.983, 17.746], [3.762, 1.401, 19.617], [5.528, 2.654, 19.551], [1.614, 8.56, 16.661], [3.748, 4.067, 22.018], [7.247, 4.066, 22.027], [7.062, 6.797, 19.756], [2.004, 6.554, 23.791], [1.971, 0.169, 20.187], [0.244, 4.07, 22.03], [7.244, 2.593, 23.413], [2.236, 7.847, 19.599], [6.982, 5.589, 18.17], [8.994, 6.553, 23.798], [3.769, 6.558, 19.779], [2.025, 4.018, 18.557], [8.976, 5.234, 16.444], [7.99, 2.977, 14.549], [8.928, 2.854, 19.855], [1.998, 3.746, 23.839], [7.249, 1.341, 21.827], [7.38, 1.744, 16.016], [3.753, 6.595, 21.832], [0.237, 1.344, 21.832], [3.705, 5.376, 18.142], [5.498, 5.184, 22.315], [0.242, 9.316, 22.033], [7.248, 6.594, 21.836], [3.723, 10.33, 18.203], [3.744, 9.315, 22.026], [8.993, 3.744, 23.847], [9.049, 4.353, 18.197], [5.397, 4.106, 18.038], [3.746, 7.846, 23.419], [1.73, 9.44, 18.38], [0.245, 7.849, 23.426], [8.995, 5.185, 22.322], [2.011, 5.334, 20.216], [5.496, 1.301, 23.779], [7.245, 7.846, 23.423], [3.744, 1.34, 21.827], [0.601, 5.644, 18.077], [7.247, 9.313, 22.028], [5.496, 6.551, 23.792], [0.14, 1.606, 19.684], [0.243, 2.597, 23.417], [5.472, 5.371, 20.206], [5.496, 10.429, 22.31], [0.247, 6.596, 21.841], [8.993, 8.996, 23.851], [1.993, 10.432, 22.316], [5.492, 3.743, 23.839], [5.662, 9.372, 18.325], [7.511, 8.518, 18.971], [3.586, 2.814, 17.953], [0.346, 0.404, 18.06], [1.993, 1.305, 23.783], [8.993, 10.433, 22.316], [7.303, 1.605, 19.65], [1.998, 5.186, 22.317], [8.62, 7.94, 16.385], [8.991, 1.302, 23.79], [2.012, 2.646, 19.972], [5.694, 8.15, 16.809], [7.081, 6.47, 16.072], [8.589, 0.27, 15.506], [0.974, 9.763, 10.149], [3.052, 0.535, 15.335], [5.963, 3.583, 13.972], [8.982, 9.961, 13.364], [7.016, 0.441, 17.885], [1.267, 6.384, 14.498], [9.237, 2.943, 12.651], [3.616, 6.808, 15.635], [8.928, 9.65, 17.636], [0.019, 6.961, 16.184], [5.524, 0.192, 20.164], [9.204, 9.358, 11.327], [0.244, 3.128, 18.106], [9.973, 8.143, 14.004], [10.379, 8.342, 18.75], [5.677, 4.476, 16.11]]}, "structure_after_r2SCAN": {"cell_angstrom": [10.5, 10.5, 29.0], "elements": "O Si O Si O O Si Si O Si O Si O O O O Si O O O O Si Si O O O Si O O O O O Si O O O O Si O O O O Si O O Si Si Si O O O Si O O Si O O O O O O Si Si O O O O O Si Si Si Si O O O O O Hf O Hf O Hf O O O O Hf O O O Hf O O O Hf Hf O O O O O Hf O O O Hf O O O O O Hf Hf Hf Hf Hf Hf O O Hf O O O O Hf Hf O Hf O O Hf O Hf O O O O Hf Hf Hf O O O O Y O O Rb Y Y O O Y Rb Y Y O O O O O O", "tags": "110001111000001110101000011001101010100010010100000011001001111111111100121211121111221212211211111221221222122112122122212212122222111122121211111111111111111111", "positions_angstrom": [[3.085, 2.346, 11.975], [6.777, 1.063, 10.618], [5.775, 4.204, 5.41], [0.482, 7.724, 6.054], [7.397, 4.171, 7.42], [3.059, 3.757, 9.801], [3.257, 8.714, 12.271], [0.809, 7.422, 13.265], [6.953, 2.517, 9.56], [7.151, 4.893, 5.973], [1.87, 5.605, 8.289], [2.647, 4.184, 8.299], [4.549, 8.046, 6.311], [10.038, 4.964, 7.285], [6.89, 3.702, 11.892], [7.326, 5.173, 9.702], [6.437, 6.487, 9.627], [0.224, 9.252, 5.509], [7.453, 7.74, 9.663], [6.677, 8.81, 7.424], [5.288, 1.423, 11.102], [1.114, 0.074, 5.962], [10.056, 5.0, 5.654], [2.691, 8.866, 8.214], [0.391, 0.531, 7.33], [1.276, 4.287, 11.601], [2.795, 3.865, 11.385], [0.072, 7.45, 7.629], [1.223, 1.496, 5.18], [10.251, 5.742, 9.799], [1.965, 8.613, 13.212], [8.544, 4.627, 5.149], [2.464, 9.498, 9.676], [0.797, 4.043, 5.173], [10.348, 0.805, 12.307], [3.434, 2.932, 5.465], [6.808, 10.332, 9.578], [5.918, 7.465, 6.942], [4.088, 4.281, 7.564], [10.306, 6.548, 5.171], [4.254, 7.58, 12.851], [8.363, 1.619, 7.515], [0.286, 5.98, 8.31], [9.137, 3.36, 10.571], [2.669, 10.062, 6.015], [7.659, 3.864, 10.52], [9.507, 0.617, 8.137], [7.537, 9.067, 8.77], [5.611, 6.534, 8.235], [2.092, 7.518, 6.002], [8.942, 9.605, 8.242], [4.738, 3.371, 6.367], [7.684, 1.062, 11.912], [9.785, 1.034, 9.666], [7.131, 2.637, 7.905], [1.788, 3.089, 7.427], [0.813, 6.869, 11.75], [5.706, 2.26, 7.138], [6.842, 6.506, 6.005], [9.475, 5.066, 12.458], [3.162, 8.434, 10.689], [10.188, -0.012, 10.868], [4.912, 6.174, 12.355], [5.447, 6.485, 10.882], [3.876, 4.842, 12.2], [5.887, 5.785, 13.56], [3.725, 10.283, 12.427], [3.201, 0.452, 9.911], [3.773, 0.994, 11.325], [0.088, 5.454, 11.388], [1.808, 2.898, 5.789], [3.081, 8.616, 6.649], [4.765, 7.705, 19.177], [1.561, 8.826, 23.44], [8.587, 5.599, 19.525], [5.062, 8.823, 23.436], [5.335, 1.54, 14.771], [0.002, 6.59, 19.315], [8.546, 0.123, 19.688], [3.312, 2.426, 23.002], [7.036, 2.853, 17.423], [3.339, 1.236, 19.222], [5.093, 2.486, 19.189], [1.374, 8.4, 16.29], [3.314, 3.896, 21.611], [6.814, 3.894, 21.62], [6.62, 6.632, 19.349], [1.57, 6.382, 23.384], [1.546, 0.006, 19.791], [-0.189, 3.898, 21.623], [6.811, 2.421, 23.006], [1.793, 7.687, 19.24], [6.547, 5.438, 17.772], [8.561, 6.382, 23.391], [3.323, 6.389, 19.387], [1.598, 3.836, 18.153], [8.605, 5.163, 16.132], [7.667, 2.922, 14.414], [8.513, 2.687, 19.491], [1.565, 3.574, 23.432], [6.816, 1.169, 21.42], [6.993, 1.59, 15.724], [3.32, 6.424, 21.426], [-0.196, 1.172, 21.425], [3.27, 5.197, 17.768], [5.064, 5.013, 21.908], [-0.191, 9.144, 21.626], [6.814, 6.422, 21.429], [3.317, 10.176, 17.822], [3.31, 9.144, 21.619], [8.56, 3.573, 23.44], [8.619, 4.204, 17.829], [4.976, 3.948, 17.684], [3.313, 7.675, 23.012], [1.336, 9.27, 17.992], [-0.189, 7.677, 23.019], [8.562, 5.014, 21.916], [1.578, 5.157, 19.818], [5.063, 1.13, 23.372], [6.812, 7.674, 23.016], [3.31, 1.169, 21.42], [0.226, 5.463, 17.696], [6.814, 9.141, 21.621], [5.063, 6.38, 23.385], [-0.282, 1.434, 19.284], [-0.19, 2.426, 23.01], [5.032, 5.206, 19.802], [5.063, 10.258, 21.903], [-0.186, 6.424, 21.434], [8.56, 8.825, 23.444], [1.56, 10.261, 21.908], [5.059, 3.572, 23.432], [5.251, 9.229, 17.92], [7.1, 8.34, 18.573], [3.164, 2.626, 17.562], [-0.062, 0.22, 17.674], [1.56, 1.134, 23.376], [8.56, 10.261, 21.909], [6.879, 1.451, 19.282], [1.565, 5.014, 21.91], [8.253, 7.884, 15.835], [8.558, 1.131, 23.383], [1.579, 2.481, 19.576], [5.37, 8.108, 16.362], [6.739, 6.372, 15.675], [8.316, 0.214, 15.257], [0.987, 9.732, 10.214], [2.674, 0.492, 15.04], [5.647, 3.449, 13.702], [8.776, 9.821, 13.247], [6.61, 0.299, 17.515], [1.074, 6.232, 14.305], [9.098, 2.887, 12.688], [3.353, 6.628, 15.392], [8.513, 9.492, 17.26], [-0.324, 6.868, 15.864], [5.106, 0.022, 19.77], [9.113, 9.352, 11.184], [-0.2, 2.956, 17.712], [9.995, 8.169, 13.81], [9.98, 8.099, 18.212], [5.208, 4.286, 15.761]]}, "run_times": ["melt and quench of 2 cells with the learned potential PET-MAD, 64 runs (162 atoms): 2,376 to 4,956 s each on 4 vCPUs (AMD EPYC, Intel Xeon).", "r²SCAN relaxation, 126 runs (162 atoms): 130 to 880 s each on 16 vCPUs (AMD EPYC, Intel Xeon).", "HSE06 single point, 4 runs (162 atoms): 788 to 1,684 s each on 16 vCPUs (Intel Xeon)."]}